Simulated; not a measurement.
{"formula": "Ag3TeS3Cl", "space_group": "R3m", "property": "spin–orbit splittings at the band edges", "method": {"name": "r²SCAN with spin–orbit coupling", "program": "dft", "known_error": "In our tests on 11 semiconductors with no atom heavier than tellurium, r²SCAN's split-off energies were typically 5% under the measured ones (in Carrier and Wei, arXiv:cond-mat/0403409), while its gaps are usually too narrow, and its spin splittings have had only one test against measurement (Sakano et al., arXiv:1205.3005)."}, "notes": ["The bands, and so the gap, were made self-consistent with spin–orbit coupling, with no atom moved.", "Coordinates of k are in the reciprocal axes of the conventional cell.", "The remaining notes are on the crystal's structure and ground state.", "r²SCAN+rVV10 puts Cu's and Ag's filled d levels too high, so such a compound's gap is typically 0.6 to 1.1 eV too narrow, and can close."], "structure": {"cell": {"a": 7.756, "c": 11.302}, "sites": [["Ag", "9b", 0.1345, 0.8655, 0], ["Te", "3a", 0, 0, 0.6722], ["S", "9b", 0.1534, 0.8466, 0.7774], ["Cl", "3a", 0, 0, 0.3364]], "relaxed_in": "r²SCAN+rVV10", "starting_structure": "a calculated one, made by putting other elements into a structure from the Materials Project or the Crystallography Open Database and relaxing it with the learned potential PET-OMat"}, "values": {"r²SCAN_gap_without_the_coupling_eV": 1.58, "r²SCAN_gap_with_the_coupling_eV": 1.49, "valence_top_at": "zone-boundary point k = (0, 0, 1.5)", "conduction_bottom_at": "near k = (0.01, 0.01, 0)", "valence_spin_splitting_meV": 0, "valence_spin_splitting_coefficient_α_eV_Å": 0.08, "conduction_spin_splitting_meV": 13, "conduction_spin_splitting_coefficient_α_eV_Å": 0.39}, "ground_state": {"method": "r²SCAN+rVV10", "program": "dft", "energy_above_hull_meV_per_atom": 2, "magnetic_order": "none"}, "notes_on_the_results": {"notes": ["Without the coupling, the conduction edge at Γ has three levels within 220 meV. With it, the second pair of levels there lies 233 meV higher than the first, and the third 427 meV higher. The closest fit to one threefold level has a split-off energy of 278 meV. That doesn't count as a value, since the fit misses one of the levels by 50 meV.", "Without the coupling, the valence edge isn't a threefold level that lies clear of the other bands, so it gets no split-off energy.", "Spins at the valence edge: the band's two branches lie within 1 meV of each other. Near the zone-boundary point k = (0, 0, 1.5) they part by 2αk, with a linear coefficient α of 0.08 eV Å across [0 0 1] and next to nothing along it. The spins circle round the point at right angles to k, in Rashba's pattern. Their component along any one axis makes up at most 50% of their squared length, with each direction of k weighted by its splitting squared. Rashba's pattern makes up 100% of the spins' squared length, with the same weights.", "Spins at the conduction edge: the band's two branches lie 13 meV apart. The edge lies 0.017 Å⁻¹ from Γ, where time reversal makes them meet, and 2.9 meV lower than the band there. Near Γ they part by 2αk, with a linear coefficient α of 0.39 eV Å across [0 0 1] and next to nothing along it. The spins circle round the point at right angles to k, in Rashba's pattern. Their component along any one axis makes up at most 50% of their squared length, with each direction of k weighted by its splitting squared. Rashba's pattern makes up 100% of the spins' squared length, with the same weights."]}, "run_times": {"this_property": ["r²SCAN single point, 2 runs (8 atoms): 8 s (50 k-points) and 15 s (200 k-points) on 4 vCPUs (Intel Xeon).", "r²SCAN single point with band energies, 2 runs (8 atoms, 50 k-points): 9 s (bands at 13 k-points) and 20 s (bands at 60 k-points) on 4 vCPUs (Intel Xeon).", "r²SCAN+SOC single point with band energies (8 atoms, 50 k-points, with a search for the band edges over many further k-points): 18 s on 16 vCPUs (Intel Xeon).", "Together these used 8.3 vCPU-minutes."]}}